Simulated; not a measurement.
{"formula": "KNa2IrCl6", "space_group": "R3", "property": "electric field gradients and quadrupole couplings", "method": {"name": "r²SCAN+rVV10", "program": "dft", "known_error": "These runs use's own PAW data, which differ from the ground state's."}, "notes": ["The gradients are for atoms at rest. Vzz is the tensor's principal value of largest size. A coupling is the size of eQVzz/h, for the isotope's tabulated quadrupole moment Q (Stone, IAEA, INDC(NDS)-0833, 2021). A site's number counts its element's sites in the structure's order.", "Spin–orbit coupling is left out, which can move the gradients at and beside Ir. In our tests it moved some heavy elements' by next to nothing, and Bi's in Bi₂Se₃ by over half.", "The remaining notes are on the crystal's structure and ground state.", "In our tests on compounds of Rh, Ir, Pd, Pt or Au with oxygen or a halogen, the gap in r²SCAN+rVV10 was typically 30 to 50% narrower than HSE06's, which may itself be too wide.", "With spin–orbit coupling a gap in r²SCAN+rVV10 is usually too narrow, so it needn't be nearer the real one than the gap without."], "values": {"sites": {"K": {"Vzz_1e21_V_per_m2": 0.3, "asymmetry": 0.0, "isotope": "39K", "quadrupole_coupling_size_MHz": 0.444, "highest_NQR_line_MHz": 0.222}, "Na1": {"Vzz_1e21_V_per_m2": 0.7, "asymmetry": 0.0, "isotope": "23Na", "quadrupole_coupling_size_MHz": 1.77, "highest_NQR_line_MHz": 0.884}, "Na2": {"Vzz_1e21_V_per_m2": -0.125, "asymmetry": 0.0, "isotope": "23Na", "quadrupole_coupling_size_MHz": 0.314, "highest_NQR_line_MHz": 0.157}, "Ir": {"Vzz_1e21_V_per_m2": 0.45, "asymmetry": 0.0, "Vzz_axis": "along c", "isotope": "191Ir", "quadrupole_coupling_size_MHz": 8.94, "highest_NQR_line_MHz": 4.47}, "Cl1": {"Vzz_1e21_V_per_m2": 18.9, "asymmetry": 0.19, "isotope": "35Cl", "quadrupole_coupling_size_MHz": 37.3, "highest_NQR_line_MHz": 18.8}, "Cl2": {"Vzz_1e21_V_per_m2": 19.1, "asymmetry": 0.18, "isotope": "35Cl", "quadrupole_coupling_size_MHz": 37.7, "highest_NQR_line_MHz": 19.0}}}, "structure": {"cell": {"a": 6.826, "c": 18.482}, "sites": [["K", "3a", 0, 0, 0], ["Na", "3a", 0, 0, 0.1905], ["Na", "3a", 0, 0, 0.7075], ["Ir", "3a", 0, 0, 0.5135], ["Cl", "9b", 0.0481, 0.3771, 0.1076], ["Cl", "9b", 0.0684, 0.6858, 0.2566]], "relaxed_in": "r²SCAN+rVV10", "starting_structure": "a calculated one from the Alexandria database"}, "ground_state": {"method": "r²SCAN+rVV10", "program": "dft", "energy_above_hull_meV_per_atom": 58, "magnetic_order": "none"}, "notes_on_the_results": {"notes": ["By Löwdin's projections in the DFT code, Ir's d orbitals hold 7.63 electrons, and dxy + dx²−y² − (dxz + dyz)/2 − dz² is +0.02, with z along the axis of Vzz. These counts move charge from anions to cations, so they compare only between sites with like neighbours, and to about 0.03 electron. A positive imbalance makes Vzz more positive, but uneven p orbitals, which aren't counted, often outweigh it.", "The gradient at Ir is less sure than the known error says."]}, "run_times": {"this_property": ["r²SCAN+rVV10 single point with electric field gradients (10 atoms, 196 k-points): 29 s on 4 vCPUs (Intel Xeon).", "r²SCAN+rVV10 single point (10 atoms, 196 k-points): 45 s on 4 vCPUs (Intel Xeon).", "Together these used 4.9 vCPU-minutes."]}}